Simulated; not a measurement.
{"formula": "Pd2PtAgB", "space_group": "P4/mmm", "property": "relaxed structure and formation energy", "method": {"name": "r²SCAN", "program": "our DFT code", "known_error": "On alloys and other crystals with few anions or none in our tests, it missed measured formation enthalpies by 0.05 eV per atom and volumes by 1.5% on average. Its competing phases and elements may have used any of our builds. Put on one zero, their energies agreed within 0.13 meV per atom in nine of ten, but about one magnetic run in fifty ended in another state."}, "notes": ["A learned potential took the relaxation's first steps, and DFT finished it. No distortion of lower symmetry was looked for, except any that an order of spins or orbitals brings, so the crystal may be unstable against one.", "The values with spin–orbit coupling rest on a further run, with no atom moved. All the others leave it out. In our tests on six compounds, our DFT code and VASP differed by 0.01 eV per atom on average in the coupling's effect on the formation energy.", "The hull is built from a list of measured and predicted phases of these elements, in the same method. Most of those were relaxed by a learned potential and then loosely by DFT, which in a few left the potential's cell as it was.", "In our tests the cohesive energies of 22 transition metals missed by 0.4 eV per atom on average, and a compound carries its elements' errors in proportion.", "The states at the Fermi level are averaged over about 0.1 eV.", "Our list of phases has no other structure of this formula, so none was compared."], "values": {"formation_energy_eV_per_atom": -0.187, "energy_above_hull_meV_per_atom": 50, "cohesive_energy_eV_per_atom": 4.77, "band_gap_eV": 0.0, "states_at_fermi_level_per_eV_per_atom": 0.1, "unenhanced_sommerfeld_coefficient_mJ_per_K2_per_mol_of_atoms": 0.24, "density_g_per_cm3": 12.08, "volume_Å3_per_atom": 14.48, "magnetic_order": "none", "formation_energy_with_spin_orbit_eV_per_atom": -0.174, "band_gap_with_spin_orbit_eV": 0.0, "states_at_fermi_level_with_spin_orbit_per_eV_per_atom": 0.1, "dimensions_of_bonding": 3, "is_polar": false, "nearest_neighbours_Å": {"Pt–B": 2.06, "Pd–B": 2.1, "Pd–Ag": 2.94}, "neighbours": {"Pd": "2 B at 2.10 Å (180° apart), 4 Pt at 2.94 Å, 4 Ag at 2.94 Å and 4 Pd at 2.96 Å", "Pt": "2 B at 2.06 Å (180° apart), 8 Pd at 2.94 Å and 4 Ag at 2.96 Å", "Ag": "8 Pd at 2.94 Å and 4 Pt at 2.96 Å [cuboctahedron]", "B": "2 Pt at 2.06 Å and 4 Pd at 2.10 Å [BPt₂Pd₄ octahedron]"}, "lowest_mixture_of_other_formulas": [{"formula": "PdPtB", "space_group": "Pmn2_1", "share_of_atoms": 0.436, "formation_energy_eV_per_atom": -0.314, "structure_is_from": "Alexandria"}, {"formula": "Pd6Ag2B", "space_group": "Fm-3m", "share_of_atoms": 0.327, "formation_energy_eV_per_atom": -0.199, "structure_is_from": "Alexandria"}, {"formula": "PdAg3", "space_group": "P4/mmm", "share_of_atoms": 0.145, "formation_energy_eV_per_atom": -0.075, "structure_is_by_analogy": true}, {"formula": "Pt3AgB", "space_group": "C2/m", "share_of_atoms": 0.091, "formation_energy_eV_per_atom": -0.258, "structure_is_from": "OQMD"}], "energy_above_that_mixture_meV_per_atom": 50}, "structure": {"cell": {"a": 4.192, "c": 4.119}, "sites": [["Pd", "2e", 0, 0.5, 0.5], ["Pt", "1a", 0, 0, 0], ["Ag", "1c", 0.5, 0.5, 0], ["B", "1b", 0, 0, 0.5]], "relaxed_in": "r²SCAN", "before_relaxation": {"source": "a calculated one from the Alexandria database", "space_group": "P4/mmm", "cell": {"a": 4.229, "c": 4.158}, "sites": [["Pd", "2e", 0, 0.5, 0.5], ["Pt", "1a", 0, 0, 0], ["Ag", "1c", 0.5, 0.5, 0], ["B", "1b", 0, 0, 0.5]]}}, "notes_on_the_results": {"notes": ["The formation energy is relative to fcc Pd (ferromagnetic in r²SCAN, unlike the real metal; the moments lower that metal by about 10 meV per Pd atom), fcc Pt, fcc Ag and α-rhombohedral B.", "No lower state came from starting with parallel spins.", "Its electrons could fill whole bands, but these overlap the next by at least 1.03 eV."]}, "run_times": {"relaxation_and_ground_state": ["The learned potential PET-MAD, first guess at the structure, which DFT may not use (5 atoms): 8 s on 4 vCPUs (AMD EPYC).", "Our DFT code, r²SCAN single point, 5 runs (5 atoms): from 6 s (432 k-points, spin-polarised, light settings) to 12 s (1,152 k-points) on 4 vCPUs (AMD EPYC), summing to 41 s.", "Our DFT code, r²SCAN relaxation (5 atoms, 490 k-points, 5 steps): 9 s on 4 vCPUs (AMD EPYC).", "Our DFT code, r²SCAN single point with band energies (5 atoms, 588 k-points, bands at 270 k-points): 13 s on 4 vCPUs (AMD EPYC).", "Our DFT code, r²SCAN single point with density of states (5 atoms, 250 k-points, 2,000-point k-mesh for the density of states): 18 s on 4 vCPUs (AMD EPYC).", "Our DFT code, r²SCAN+SOC single point with density of states (5 atoms, 250 k-points, 2,000-point k-mesh for the density of states): 11 s on 16 vCPUs (AMD EPYC).", "Together these used 8.9 vCPU-minutes."]}}